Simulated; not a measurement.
{"formula": "In3Se2S2", "space_group": "C2/m", "property": "electric field gradients and quadrupole couplings", "method": {"name": "r²SCAN+rVV10", "program": "dft", "known_error": "In our tests on 74 crystals, 83 quadrupole couplings of various elements lay typically 10% from the measured ones, and within 25% four times in five, though small ones can be far off."}, "notes": ["The gradients are for atoms at rest. Vzz is the tensor's principal value of largest size. A coupling is the size of eQVzz/h, for the isotope's tabulated quadrupole moment Q (Stone, IAEA, INDC(NDS)-0833, 2021). A site's number counts its element's sites in the structure's order.", "Spin–orbit coupling is left out, which can move the gradients at and beside In. In our tests it moved some heavy elements' by next to nothing, and Bi's in Bi₂Se₃ by over half."], "caution": "Some of these results are doubtful; see the notes after them.", "values": {"sites": {"In1": {"Vzz_1e21_V_per_m2": 3.78, "asymmetry": 0.05, "Vzz_axis": "at 81° to its shortest bond (to S)", "isotope": "115In", "quadrupole_coupling_size_MHz": 70.5, "highest_NQR_line_MHz": 11.7}, "In2": {"Vzz_1e21_V_per_m2": 1.41, "asymmetry": 0.25, "Vzz_axis": "at 78° to its shortest bond (to S)", "isotope": "115In", "quadrupole_coupling_size_MHz": 26.3, "highest_NQR_line_MHz": 4.37}, "Se": {"Vzz_1e21_V_per_m2": -9.6, "asymmetry": 0.97}, "S": {"Vzz_1e21_V_per_m2": -6.56, "asymmetry": 0.51, "isotope": "33S", "quadrupole_coupling_size_MHz": 11.0, "highest_NQR_line_MHz": 5.73}}}, "structure": {"cell": {"a": 13.705, "b": 4.487, "c": 6.554, "beta": 105.6}, "sites": [["In", "2a", 0, 0, 0], ["In", "4i", 0.3688, 0, 0.5368], ["Se", "4i", 0.4364, 0, 0.1956], ["S", "4i", 0.1728, 0, 0.3161]], "relaxed_in": "r²SCAN+rVV10", "starting_structure": "a calculated one from the Alexandria database"}, "ground_state": {"method": "r²SCAN+rVV10", "program": "dft", "energy_above_hull_meV_per_atom": 100, "magnetic_order": "none"}, "notes_on_the_results": {"notes": ["By Löwdin's projections, In1's p orbital along the axis of Vzz holds 0.47 electrons, and the two across it 0.49 each on average; In2's p orbital along the axis of Vzz holds 0.50 electrons, and the two across it 0.49 each on average. These counts move charge from anions to cations, so they compare only between sites with like neighbours, and to about 0.03 electron. In our tests an imbalance of under 0.2 electron followed the gradient poorly.", "At Se and S, a coarser mesh of k-points may change the gradient by up to a quarter, or by 0.04 × 10²¹ V/m² where it is small.", "Where the asymmetry is near 1, Vzz's sign and axis say little.", "The remaining notes are on the crystal's structure and ground state.", "Another structure of this formula, one from Alexandria in space group C2/m too but with its atoms arranged differently, lies 68 meV per atom below the crystal."]}, "run_times": {"this_property": ["r²SCAN+rVV10 single point with electric field gradients, 2 runs (7 atoms): 16 s (1,024 k-points) and 25 s (2,340 k-points) on 16 vCPUs (AMD EPYC).", "r²SCAN+rVV10 single point (7 atoms, 450 k-points): 11 s on 16 vCPUs (AMD EPYC).", "Together these used 14 vCPU-minutes."]}}